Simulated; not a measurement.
{"formula": "SnGe4Te5", "space_group": "Immm", "property": "band gap", "method": {"name": "HSE06, without phonons or spin–orbit coupling, but for the values that name the coupling", "program": "dft"}, "notes": ["The change that spin–orbit coupling makes to the gap is from HSE06 made self-consistent with it.", "The gap with the coupling is the one to compare with measurement.", "In our tests on 16 gaps under 4 eV, HSE06 with the coupling was 0.2 eV narrower than measured on average, and it can be 1 eV narrower in an ionic crystal.", "Coordinates of k are in the reciprocal axes of the conventional cell."], "caution": "Some of these results are doubtful; see the notes after them.", "values": {"band_gap_eV": 0.24, "gap_type": "direct", "valence_top_at": "zone-boundary point k = (0.5, 0.5, 0)", "conduction_bottom_at": "zone-boundary point k = (0.5, 0.5, 0)", "least_direct_gap_eV": 0.24, "band_gap_with_spin_orbit_eV": 0.11, "least_direct_gap_with_spin_orbit_eV": 0.11}, "structure": {"cell": {"a": 4.251, "b": 6.021, "c": 21.315}, "sites": [["Sn", "2a", 0, 0, 0], ["Ge", "4i", 0, 0, 0.2018], ["Ge", "4i", 0, 0, 0.3983], ["Te", "2d", 0.5, 0, 0.5], ["Te", "4j", 0.5, 0, 0.1064], ["Te", "4j", 0.5, 0, 0.3014]], "relaxed_in": "r²SCAN+rVV10", "starting_structure": "a calculated one from the Alexandria database"}, "ground_state": {"method": "r²SCAN+rVV10", "program": "dft", "energy_above_hull_meV_per_atom": 51, "band_gap_eV": 0.0, "band_gap_with_spin_orbit_eV": 0.0, "magnetic_order": "none"}, "notes_on_the_results": {"notes": ["In so narrow a gap the coupling may have inverted the bands, which this calculation doesn't check.", "The remaining notes are on the crystal's structure and ground state.", "The ground state's bands, in r²SCAN+rVV10, touch or overlap only slightly, and that functional can close a real gap."], "on_the_method": {"known_error": "In our tests on 27 semiconductors to which it gave under 1 eV, HSE06 missed the measured gap by 0.2 eV on average."}}, "run_times": {"this_property": ["HSE06 single point with band energies, 13 runs (10 atoms): from 22 s (25 k-points, bands at 5 k-points) to 59 s (64 k-points, bands at 5 k-points) on 16 vCPUs (AMD EPYC), summing to 7.8 min.", "HSE06+SOC single point with band energies, 4 runs (10 atoms, 48 k-points): from 2.6 min (bands at 2 k-points) to 2.9 min (bands at 5 k-points) on 32 vCPUs (AMD EPYC), summing to 11 min.", "Together these used 8.0 vCPU-hours."]}}